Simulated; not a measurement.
{"series": "On fluorinated monoclinic ZrO₂(-111), with 18.0 F per nm², one Zr atom takes 2 of an anionic ligand in exchange for the surface's halide", "what_changes": "the ligand", "about": "These values are gathered from the members' own records, and the series may have further members that aren't given here. A pair of members is compared in the methods that have both. The methods disagree on it if two put it in opposite orders, each by more than any stated margin, and it's otherwise too close to tell if one is within that margin. Signs are counted likewise. A percentage is null where the mean size is within the margin. Agreement between methods doesn't show that they're right.", "quantities": [{"quantity": "the energy to take up the last ligand from its acid, in eV", "methods_and_checks": ["A model of a step in thermal atomic layer etching. Materials and reagents are varied systematically, so this pair needn't be a known or workable etch. Each value is the energy of its equation's right side less the left, so a large positive one is a very unfavourable step. What isn't in square brackets is a gas. Each gas is the one written molecule, though some would condense or form dimers, as those of Al and Ga do strongly. Plane-wave PAW DFT, with no zero-point terms. Learned potentials proposed the structures, r²SCAN+rVV10 converged them, and any other method is a single point on those. RPBE has no dispersion term, so can put a state that dispersion binds, as it does a large adsorbed molecule, far too high. This sort missed our check against the temperatures at which chlorosilanes and TiCl₄ begin to etch fluoride powders, which tests only an order. Over 17 cases, the energy of an atom's whole removal from one flat face in r²SCAN+rVV10 put 28 of 38 like pairs (74%) in the measured order, where the mark was 75% and chance gives 50%. Those cases rest on seven slabs, and no other ligand or sort of surface was tested. With two or more ligands on the atom, one search alone can miss a far lower form. "], "members": [{"member": "Br", "note": "[Zr with 1 Br] + HBr → [Zr with 2 Br] + HF. It starts from a rebuilt surface, 0.85 eV below the prepared one in r²SCAN+rVV10, in which the Zr atom has already come out onto the surface, 6.4 Å from its site, and has 6 F as neighbours. An O and an F have also traded sites 8 Å from that atom, which gives 0.2 eV of that gain. The whole face can rebuild to a lower form. Its own record lists a doubt.", "HSE06-D3(BJ)": 0.11, "rev-vdW-DF2": 0.27, "RPBE": 0.39, "ωB97M-V": 0.26}, {"member": "CF₃COO", "note": "[Zr with 1 CF₃COO] + CF₃COOH → [Zr with 2 CF₃COO] + HF. It starts from a rebuilt surface, 0.85 eV below the prepared one in r²SCAN+rVV10, in which the Zr atom has already come out onto the surface, 6.4 Å from its site, and has 6 F as neighbours. An O and an F have also traded sites 8 Å from that atom, which gives 0.2 eV of that gain. With 1 CF₃COO, 1 of the surface's own O has changed site. That state's energy includes this, on which the methods can differ much. With 1 CF₃COO, the Zr atom has moved 6.7 Å from its place in the rebuilt surface. With 2 CF₃COO, 1 of the surface's own O has changed site. That state's energy includes this, on which the methods can differ much. With 2 CF₃COO, the Zr atom has moved 6.0 Å from its place in the rebuilt surface. The whole face can rebuild to a lower form. Its own record lists a doubt.", "r²SCAN+rVV10": -0.19, "HSE06-D3(BJ)": -0.34, "rev-vdW-DF2": -0.1, "RPBE": 0.36, "ωB97M-V": -0.21}, {"member": "CH₃", "note": "[Zr with 1 CH₃] + CH₄ → [Zr with 2 CH₃] + HF. It starts from a rebuilt surface, 0.85 eV below the prepared one in r²SCAN+rVV10, in which the Zr atom has already come out onto the surface, 6.4 Å from its site, and has 6 F as neighbours. An O and an F have also traded sites 8 Å from that atom, which gives 0.2 eV of that gain. With 1 CH₃, 1 of the surface's own O has changed site. That state's energy includes this, on which the methods can differ much. With 1 CH₃, the Zr atom has moved 6.4 Å from its place in the rebuilt surface. With 2 CH₃, a form with a ligand on a neighbouring atom may lie lower. With 2 CH₃, 1 of the surface's own O has changed site. That state's energy includes this, on which the methods can differ much. With 2 CH₃, the Zr atom has moved 6.4 Å from its place in the rebuilt surface. The whole face can rebuild to a lower form. Its own record lists a doubt.", "r²SCAN+rVV10": 2.47, "HSE06-D3(BJ)": 2.31, "rev-vdW-DF2": 2.42, "RPBE": 2.48, "ωB97M-V": 2.39}, {"member": "CH₃COO", "note": "[Zr with 1 CH₃COO] + CH₃COOH → [Zr with 2 CH₃COO] + HF. It starts from a rebuilt surface, 0.85 eV below the prepared one in r²SCAN+rVV10, in which the Zr atom has already come out onto the surface, 6.4 Å from its site, and has 6 F as neighbours. An O and an F have also traded sites 8 Å from that atom, which gives 0.2 eV of that gain. With 1 CH₃COO, 1 of the surface's own O has changed site. That state's energy includes this, on which the methods can differ much. With 1 CH₃COO, the Zr atom has moved 6.7 Å from its place in the rebuilt surface. With 2 CH₃COO, 2 of the surface's own O have changed site. That state's energy includes this, on which the methods can differ much. With 2 CH₃COO, the Zr atom has sunk back towards the slab, which undoes part of the rebuilding. The whole face can rebuild to a lower form. Its own record lists a doubt.", "r²SCAN+rVV10": -0.34, "HSE06-D3(BJ)": -0.22, "rev-vdW-DF2": -0.04, "RPBE": 0.96, "ωB97M-V": -0.32}, {"member": "Cl", "note": "[Zr with 1 Cl] + HCl → [Zr with 2 Cl] + HF. It starts from a rebuilt surface, 0.85 eV below the prepared one in r²SCAN+rVV10, in which the Zr atom has already come out onto the surface, 6.4 Å from its site, and has 6 F as neighbours. An O and an F have also traded sites 8 Å from that atom, which gives 0.2 eV of that gain. The whole face can rebuild to a lower form. Its own record lists a doubt.", "r²SCAN+rVV10": 0.25, "HSE06-D3(BJ)": 0.16, "rev-vdW-DF2": 0.27, "RPBE": 0.35, "ωB97M-V": 0.26}, {"member": "C₂H₅", "note": "[Zr with 1 C₂H₅] + C₂H₆ → [Zr with 2 C₂H₅] + HF. It starts from a rebuilt surface, 0.85 eV below the prepared one in r²SCAN+rVV10, in which the Zr atom has already come out onto the surface, 6.4 Å from its site, and has 6 F as neighbours. An O and an F have also traded sites 8 Å from that atom, which gives 0.2 eV of that gain. With 1 C₂H₅, 1 of the surface's own O has changed site. That state's energy includes this, on which the methods can differ much. With 1 C₂H₅, the Zr atom has moved 6.5 Å from its place in the rebuilt surface. With 2 C₂H₅, a form with a ligand on a neighbouring atom may lie lower. With 2 C₂H₅, 1 of the surface's own O has changed site. That state's energy includes this, on which the methods can differ much. With 2 C₂H₅, the Zr atom has moved 6.5 Å from its place in the rebuilt surface. The whole face can rebuild to a lower form. Its own record lists a doubt.", "r²SCAN+rVV10": 2.34, "HSE06-D3(BJ)": 2.19, "rev-vdW-DF2": 2.3, "RPBE": 2.57, "ωB97M-V": 2.27}, {"member": "H", "note": "[Zr with 1 H] + H₂ → [Zr with 2 H] + HF. It starts from a rebuilt surface, 0.85 eV below the prepared one in r²SCAN+rVV10, in which the Zr atom has already come out onto the surface, 6.4 Å from its site, and has 6 F as neighbours. An O and an F have also traded sites 8 Å from that atom, which gives 0.2 eV of that gain. With 1 H, 1 of the surface's own O has changed site. That state's energy includes this, on which the methods can differ much. With 1 H, the Zr atom has sunk back towards the slab, which undoes part of the rebuilding. With 2 H, a form with a ligand on a neighbouring atom may lie lower. With 2 H, 1 of the surface's own O has changed site. That state's energy includes this, on which the methods can differ much. With 2 H, the Zr atom has sunk back towards the slab, which undoes part of the rebuilding. The whole face can rebuild to a lower form. Its own record lists a doubt.", "r²SCAN+rVV10": 1.93, "HSE06-D3(BJ)": 1.54, "rev-vdW-DF2": 1.68, "RPBE": 1.28, "ωB97M-V": 1.87}, {"member": "HCOO", "note": "[Zr with 1 HCOO] + HCOOH → [Zr with 2 HCOO] + HF. It starts from a rebuilt surface, 0.85 eV below the prepared one in r²SCAN+rVV10, in which the Zr atom has already come out onto the surface, 6.4 Å from its site, and has 6 F as neighbours. An O and an F have also traded sites 8 Å from that atom, which gives 0.2 eV of that gain. With 1 HCOO, 1 of the surface's own O has changed site. That state's energy includes this, on which the methods can differ much. With 1 HCOO, the Zr atom has moved 6.7 Å from its place in the rebuilt surface. With 2 HCOO, 2 of the surface's own O have changed site. That state's energy includes this, on which the methods can differ much. With 2 HCOO, the Zr atom has sunk back towards the slab, which undoes part of the rebuilding. The whole face can rebuild to a lower form. Its own record lists a doubt.", "r²SCAN+rVV10": -0.11, "HSE06-D3(BJ)": 0.0, "rev-vdW-DF2": 0.17, "RPBE": 1.06, "ωB97M-V": -0.09}, {"member": "I", "note": "[Zr with 1 I] + HI → [Zr with 2 I] + HF. It starts from a rebuilt surface, 0.85 eV below the prepared one in r²SCAN+rVV10, in which the Zr atom has already come out onto the surface, 6.4 Å from its site, and has 6 F as neighbours. An O and an F have also traded sites 8 Å from that atom, which gives 0.2 eV of that gain. The whole face can rebuild to a lower form. Its own record lists a doubt.", "r²SCAN+rVV10": 0.36, "HSE06-D3(BJ)": 0.2, "rev-vdW-DF2": 0.4, "RPBE": 0.49, "ωB97M-V": 0.41}, {"member": "Me₂amd", "note": "[Zr with 1 Me₂amd] + H(Me₂amd) → [Zr with 2 Me₂amd] + HF. It starts from a rebuilt surface, 0.85 eV below the prepared one in r²SCAN+rVV10, in which the Zr atom has already come out onto the surface, 6.4 Å from its site, and has 6 F as neighbours. An O and an F have also traded sites 8 Å from that atom, which gives 0.2 eV of that gain. With 1 Me₂amd, 1 of the surface's own O has changed site. That state's energy includes this, on which the methods can differ much. With 1 Me₂amd, the Zr atom has moved 6.4 Å from its place in the rebuilt surface. With 2 Me₂amd, 1 of the surface's own O has changed site. That state's energy includes this, on which the methods can differ much. Me₂amd is N,N'-dimethylacetamidinate. The whole face can rebuild to a lower form. Its own record lists a doubt.", "r²SCAN+rVV10": 0.02, "HSE06-D3(BJ)": -0.25, "rev-vdW-DF2": 0.04, "RPBE": 0.7, "ωB97M-V": -0.06}, {"member": "NH₂", "note": "[Zr with 1 NH₂] + NH₃ → [Zr with 2 NH₂] + HF. It starts from a rebuilt surface, 0.85 eV below the prepared one in r²SCAN+rVV10, in which the Zr atom has already come out onto the surface, 6.4 Å from its site, and has 6 F as neighbours. An O and an F have also traded sites 8 Å from that atom, which gives 0.2 eV of that gain. With 1 NH₂, 1 of the surface's own O has changed site. That state's energy includes this, on which the methods can differ much. With 1 NH₂, the Zr atom has moved 6.6 Å from its place in the rebuilt surface. With 2 NH₂, 1 of the surface's own O has changed site. That state's energy includes this, on which the methods can differ much. With 2 NH₂, the Zr atom has moved 6.4 Å from its place in the rebuilt surface. The whole face can rebuild to a lower form. Its own record lists a doubt.", "r²SCAN+rVV10": 0.76, "HSE06-D3(BJ)": 0.56, "rev-vdW-DF2": 0.65, "RPBE": 0.61, "ωB97M-V": 0.75}, {"member": "NMe₂", "note": "[Zr with 1 NMe₂] + HNMe₂ → [Zr with 2 NMe₂] + HF. It starts from a rebuilt surface, 0.85 eV below the prepared one in r²SCAN+rVV10, in which the Zr atom has already come out onto the surface, 6.4 Å from its site, and has 6 F as neighbours. An O and an F have also traded sites 8 Å from that atom, which gives 0.2 eV of that gain. With 1 NMe₂, 1 of the surface's own O has changed site. That state's energy includes this, on which the methods can differ much. With 1 NMe₂, the Zr atom has moved 6.5 Å from its place in the rebuilt surface. With 2 NMe₂, 1 of the surface's own O has changed site. That state's energy includes this, on which the methods can differ much. With 2 NMe₂, the Zr atom has sunk back towards the slab, which undoes part of the rebuilding. NMe₂ is dimethylamide. The whole face can rebuild to a lower form. Its own record lists a doubt.", "r²SCAN+rVV10": 0.89, "HSE06-D3(BJ)": 0.59, "rev-vdW-DF2": 0.8, "ωB97M-V": 0.92}, {"member": "OCH₃", "note": "[Zr with 1 OCH₃] + CH₃OH → [Zr with 2 OCH₃] + HF. It starts from a rebuilt surface, 0.85 eV below the prepared one in r²SCAN+rVV10, in which the Zr atom has already come out onto the surface, 6.4 Å from its site, and has 6 F as neighbours. An O and an F have also traded sites 8 Å from that atom, which gives 0.2 eV of that gain. With 1 OCH₃, 1 of the surface's own O has changed site. That state's energy includes this, on which the methods can differ much. With 1 OCH₃, the Zr atom has sunk back towards the slab, which undoes part of the rebuilding. With 2 OCH₃, 1 of the surface's own O has changed site. That state's energy includes this, on which the methods can differ much. With 2 OCH₃, the Zr atom has sunk back towards the slab, which undoes part of the rebuilding. The whole face can rebuild to a lower form. Its own record lists a doubt.", "r²SCAN+rVV10": -0.01, "HSE06-D3(BJ)": -0.08, "rev-vdW-DF2": -0.02, "RPBE": 0.5, "ωB97M-V": -0.07}, {"member": "OH", "note": "[Zr with 1 OH] + H₂O → [Zr with 2 OH] + HF. It starts from a rebuilt surface, 0.85 eV below the prepared one in r²SCAN+rVV10, in which the Zr atom has already come out onto the surface, 6.4 Å from its site, and has 6 F as neighbours. An O and an F have also traded sites 8 Å from that atom, which gives 0.2 eV of that gain. With 1 OH, 1 of the surface's own O has changed site. That state's energy includes this, on which the methods can differ much. With 1 OH, the Zr atom has sunk back towards the slab, which undoes part of the rebuilding. With 2 OH, 1 of the surface's own O has changed site. That state's energy includes this, on which the methods can differ much. With 2 OH, the Zr atom has sunk back towards the slab, which undoes part of the rebuilding. The whole face can rebuild to a lower form. Its own record lists a doubt.", "r²SCAN+rVV10": 0.11, "HSE06-D3(BJ)": 0.02, "rev-vdW-DF2": 0.09, "RPBE": 0.19, "ωB97M-V": 0.06}, {"member": "OiPr", "note": "[Zr with 1 OiPr] + iPrOH → [Zr with 2 OiPr] + HF. It starts from a rebuilt surface, 0.85 eV below the prepared one in r²SCAN+rVV10, in which the Zr atom has already come out onto the surface, 6.4 Å from its site, and has 6 F as neighbours. An O and an F have also traded sites 8 Å from that atom, which gives 0.2 eV of that gain. With 1 OiPr, 1 of the surface's own O has changed site. That state's energy includes this, on which the methods can differ much. With 1 OiPr, the Zr atom has moved 6.6 Å from its place in the rebuilt surface. With 2 OiPr, 1 of the surface's own O has changed site. That state's energy includes this, on which the methods can differ much. With 2 OiPr, the Zr atom has moved 6.6 Å from its place in the rebuilt surface. OiPr is isopropoxide. The whole face can rebuild to a lower form. Its own record lists a doubt.", "r²SCAN+rVV10": -0.13, "rev-vdW-DF2": -0.13, "ωB97M-V": -0.22}, {"member": "SCH₃", "note": "[Zr with 1 SCH₃] + CH₃SH → [Zr with 2 SCH₃] + HF. It starts from a rebuilt surface, 0.85 eV below the prepared one in r²SCAN+rVV10, in which the Zr atom has already come out onto the surface, 6.4 Å from its site, and has 6 F as neighbours. An O and an F have also traded sites 8 Å from that atom, which gives 0.2 eV of that gain. With 1 SCH₃, 1 of the surface's own O has changed site. That state's energy includes this, on which the methods can differ much. With 1 SCH₃, the Zr atom has moved 6.6 Å from its place in the rebuilt surface. With 2 SCH₃, 1 of the surface's own O has changed site. That state's energy includes this, on which the methods can differ much. With 2 SCH₃, the Zr atom has moved 6.6 Å from its place in the rebuilt surface. The whole face can rebuild to a lower form. Its own record lists a doubt.", "r²SCAN+rVV10": 0.55, "HSE06-D3(BJ)": 0.32, "rev-vdW-DF2": 0.52, "RPBE": 0.92, "ωB97M-V": 0.6}, {"member": "acac", "note": "[Zr with 1 acac] + Hacac → [Zr with 2 acac] + HF. It starts from a rebuilt surface, 0.85 eV below the prepared one in r²SCAN+rVV10, in which the Zr atom has already come out onto the surface, 6.4 Å from its site, and has 6 F as neighbours. An O and an F have also traded sites 8 Å from that atom, which gives 0.2 eV of that gain. With 1 acac, 1 of the surface's own O has changed site. That state's energy includes this, on which the methods can differ much. With 2 acac, 1 of the surface's own O has changed site. That state's energy includes this, on which the methods can differ much. acac is acetylacetonate. The whole face can rebuild to a lower form. Its own record lists a doubt.", "r²SCAN+rVV10": -0.57, "HSE06-D3(BJ)": -0.73, "rev-vdW-DF2": -0.45, "RPBE": 0.37, "ωB97M-V": -0.66}, {"member": "acnac", "note": "[Zr with 1 acnac] + Hacnac → [Zr with 2 acnac] + HF. It starts from a rebuilt surface, 0.85 eV below the prepared one in r²SCAN+rVV10, in which the Zr atom has already come out onto the surface, 6.4 Å from its site, and has 6 F as neighbours. An O and an F have also traded sites 8 Å from that atom, which gives 0.2 eV of that gain. With 1 acnac, 1 of the surface's own O has changed site. That state's energy includes this, on which the methods can differ much. With 2 acnac, 1 of the surface's own O has changed site. That state's energy includes this, on which the methods can differ much. acnac is 4-iminopent-2-en-2-olate. The whole face can rebuild to a lower form. Its own record lists a doubt.", "r²SCAN+rVV10": -0.47, "HSE06-D3(BJ)": -0.6, "rev-vdW-DF2": -0.35, "RPBE": 0.5, "ωB97M-V": -0.55}, {"member": "dmae", "note": "[Zr with 1 dmae] + Hdmae → [Zr with 2 dmae] + HF. It starts from a rebuilt surface, 0.85 eV below the prepared one in r²SCAN+rVV10, in which the Zr atom has already come out onto the surface, 6.4 Å from its site, and has 6 F as neighbours. An O and an F have also traded sites 8 Å from that atom, which gives 0.2 eV of that gain. With 1 dmae, 1 of the surface's own O has changed site. That state's energy includes this, on which the methods can differ much. With 1 dmae, the Zr atom has moved 6.5 Å from its place in the rebuilt surface. With 2 dmae, 1 of the surface's own O has changed site. That state's energy includes this, on which the methods can differ much. With 2 dmae, the Zr atom has moved 6.6 Å from its place in the rebuilt surface. dmae is 2-dimethylaminoethoxide. The whole face can rebuild to a lower form. Its own record lists a doubt.", "r²SCAN+rVV10": -0.43, "HSE06-D3(BJ)": -0.47, "rev-vdW-DF2": -0.32, "RPBE": 1.0, "ωB97M-V": -0.61}, {"member": "hfac", "note": "[Zr with 1 hfac] + Hhfac → [Zr with 2 hfac] + HF. It starts from a rebuilt surface, 0.85 eV below the prepared one in r²SCAN+rVV10, in which the Zr atom has already come out onto the surface, 6.4 Å from its site, and has 6 F as neighbours. An O and an F have also traded sites 8 Å from that atom, which gives 0.2 eV of that gain. With 1 hfac, 1 of the surface's own O has changed site. That state's energy includes this, on which the methods can differ much. With 1 hfac, the Zr atom has moved 6.4 Å from its place in the rebuilt surface. With 2 hfac, 1 of the surface's own O has changed site. That state's energy includes this, on which the methods can differ much. hfac is hexafluoroacetylacetonate. The whole face can rebuild to a lower form. Its own record lists a doubt.", "r²SCAN+rVV10": -0.5, "HSE06-D3(BJ)": -0.47, "rev-vdW-DF2": -0.31, "RPBE": 0.44, "ωB97M-V": -0.54}, {"member": "tfac", "note": "[Zr with 1 tfac] + Htfac → [Zr with 2 tfac] + HF. It starts from a rebuilt surface, 0.85 eV below the prepared one in r²SCAN+rVV10, in which the Zr atom has already come out onto the surface, 6.4 Å from its site, and has 6 F as neighbours. An O and an F have also traded sites 8 Å from that atom, which gives 0.2 eV of that gain. With 1 tfac, 1 of the surface's own O has changed site. That state's energy includes this, on which the methods can differ much. With 2 tfac, 1 of the surface's own O has changed site. That state's energy includes this, on which the methods can differ much. tfac is trifluoroacetylacetonate. The whole face can rebuild to a lower form. Its own record lists a doubt.", "r²SCAN+rVV10": -0.57, "HSE06-D3(BJ)": -0.59, "rev-vdW-DF2": -0.41, "RPBE": 0.42, "ωB97M-V": -0.67}]}, {"quantity": "the energy for the atom to leave with its ligands, in eV", "methods_and_checks": ["A model of a step in thermal atomic layer etching. Materials and reagents are varied systematically, so this pair needn't be a known or workable etch. Each value is the energy of its equation's right side less the left, so a large positive one is a very unfavourable step. What isn't in square brackets is a gas. Each gas is the one written molecule, though some would condense or form dimers, as those of Al and Ga do strongly. Plane-wave PAW DFT, with no zero-point terms. Learned potentials proposed the structures, r²SCAN+rVV10 converged them, and any other method is a single point on those. RPBE has no dispersion term, so can put a state that dispersion binds, as it does a large adsorbed molecule, far too high. This sort missed our check against the temperatures at which chlorosilanes and TiCl₄ begin to etch fluoride powders, which tests only an order. Over 17 cases, the energy of an atom's whole removal from one flat face in r²SCAN+rVV10 put 28 of 38 like pairs (74%) in the measured order, where the mark was 75% and chance gives 50%. Those cases rest on seven slabs, and no other ligand or sort of surface was tested. With two or more ligands on the atom, one search alone can miss a far lower form. "], "members": [{"member": "Br", "note": "[Zr with 2 Br] → [vacancy] + ZrF₂Br₂. It starts from a rebuilt surface, 0.85 eV below the prepared one in r²SCAN+rVV10, in which the Zr atom has already come out onto the surface, 6.4 Å from its site, and has 6 F as neighbours. An O and an F have also traded sites 8 Å from that atom, which gives 0.2 eV of that gain. The whole face can rebuild to a lower form. Its own record lists a doubt.", "r²SCAN+rVV10": 2.56, "HSE06-D3(BJ)": 2.49, "rev-vdW-DF2": 2.01, "RPBE": 0.62, "ωB97M-V": 2.64}, {"member": "CF₃COO", "note": "[Zr with 2 CF₃COO] → [vacancy] + ZrF₂(CF₃COO)₂. It starts from a rebuilt surface, 0.85 eV below the prepared one in r²SCAN+rVV10, in which the Zr atom has already come out onto the surface, 6.4 Å from its site, and has 6 F as neighbours. An O and an F have also traded sites 8 Å from that atom, which gives 0.2 eV of that gain. With 2 CF₃COO, 1 of the surface's own O has changed site. That state's energy includes this, on which the methods can differ much. With 2 CF₃COO, the Zr atom has moved 6.0 Å from its place in the rebuilt surface. The whole face can rebuild to a lower form. Its own record lists a doubt.", "r²SCAN+rVV10": 3.68, "HSE06-D3(BJ)": 3.69, "rev-vdW-DF2": 2.9, "RPBE": 0.34, "ωB97M-V": 3.85}, {"member": "CH₃", "note": "[Zr with 2 CH₃] → [vacancy] + ZrF₂(CH₃)₂. It starts from a rebuilt surface, 0.85 eV below the prepared one in r²SCAN+rVV10, in which the Zr atom has already come out onto the surface, 6.4 Å from its site, and has 6 F as neighbours. An O and an F have also traded sites 8 Å from that atom, which gives 0.2 eV of that gain. With 2 CH₃, a form with a ligand on a neighbouring atom may lie lower. With 2 CH₃, 1 of the surface's own O has changed site. That state's energy includes this, on which the methods can differ much. With 2 CH₃, the Zr atom has moved 6.4 Å from its place in the rebuilt surface. The whole face can rebuild to a lower form. Its own record lists a doubt.", "r²SCAN+rVV10": 2.65, "HSE06-D3(BJ)": 2.45, "rev-vdW-DF2": 1.89, "RPBE": -0.2, "ωB97M-V": 2.76}, {"member": "CH₃COO", "note": "[Zr with 2 CH₃COO] → [vacancy] + ZrF₂(CH₃COO)₂. It starts from a rebuilt surface, 0.85 eV below the prepared one in r²SCAN+rVV10, in which the Zr atom has already come out onto the surface, 6.4 Å from its site, and has 6 F as neighbours. An O and an F have also traded sites 8 Å from that atom, which gives 0.2 eV of that gain. With 2 CH₃COO, 2 of the surface's own O have changed site. That state's energy includes this, on which the methods can differ much. With 2 CH₃COO, the Zr atom has sunk back towards the slab, which undoes part of the rebuilding. The whole face can rebuild to a lower form. Its own record lists a doubt.", "r²SCAN+rVV10": 3.83, "HSE06-D3(BJ)": 3.62, "rev-vdW-DF2": 2.88, "RPBE": -0.22, "ωB97M-V": 3.97}, {"member": "Cl", "note": "[Zr with 2 Cl] → [vacancy] + ZrF₂Cl₂. It starts from a rebuilt surface, 0.85 eV below the prepared one in r²SCAN+rVV10, in which the Zr atom has already come out onto the surface, 6.4 Å from its site, and has 6 F as neighbours. An O and an F have also traded sites 8 Å from that atom, which gives 0.2 eV of that gain. The whole face can rebuild to a lower form. Its own record lists a doubt.", "r²SCAN+rVV10": 2.57, "HSE06-D3(BJ)": 2.45, "rev-vdW-DF2": 2.02, "RPBE": 0.68, "ωB97M-V": 2.65}, {"member": "C₂H₅", "note": "[Zr with 2 C₂H₅] → [vacancy] + ZrF₂(C₂H₅)₂. It starts from a rebuilt surface, 0.85 eV below the prepared one in r²SCAN+rVV10, in which the Zr atom has already come out onto the surface, 6.4 Å from its site, and has 6 F as neighbours. An O and an F have also traded sites 8 Å from that atom, which gives 0.2 eV of that gain. With 2 C₂H₅, a form with a ligand on a neighbouring atom may lie lower. With 2 C₂H₅, 1 of the surface's own O has changed site. That state's energy includes this, on which the methods can differ much. With 2 C₂H₅, the Zr atom has moved 6.5 Å from its place in the rebuilt surface. The whole face can rebuild to a lower form. Its own record lists a doubt.", "r²SCAN+rVV10": 3.1, "HSE06-D3(BJ)": 2.93, "rev-vdW-DF2": 2.35, "RPBE": 0.09, "ωB97M-V": 3.24}, {"member": "H", "note": "[Zr with 2 H] → [vacancy] + ZrH₂F₂. It starts from a rebuilt surface, 0.85 eV below the prepared one in r²SCAN+rVV10, in which the Zr atom has already come out onto the surface, 6.4 Å from its site, and has 6 F as neighbours. An O and an F have also traded sites 8 Å from that atom, which gives 0.2 eV of that gain. With 2 H, a form with a ligand on a neighbouring atom may lie lower. With 2 H, 1 of the surface's own O has changed site. That state's energy includes this, on which the methods can differ much. With 2 H, the Zr atom has sunk back towards the slab, which undoes part of the rebuilding. The whole face can rebuild to a lower form. Its own record lists a doubt.", "r²SCAN+rVV10": 3.46, "HSE06-D3(BJ)": 3.32, "rev-vdW-DF2": 2.75, "RPBE": 0.36, "ωB97M-V": 3.31}, {"member": "HCOO", "note": "[Zr with 2 HCOO] → [vacancy] + ZrF₂(HCOO)₂. It starts from a rebuilt surface, 0.85 eV below the prepared one in r²SCAN+rVV10, in which the Zr atom has already come out onto the surface, 6.4 Å from its site, and has 6 F as neighbours. An O and an F have also traded sites 8 Å from that atom, which gives 0.2 eV of that gain. With 2 HCOO, 2 of the surface's own O have changed site. That state's energy includes this, on which the methods can differ much. With 2 HCOO, the Zr atom has sunk back towards the slab, which undoes part of the rebuilding. The whole face can rebuild to a lower form. Its own record lists a doubt.", "r²SCAN+rVV10": 3.66, "HSE06-D3(BJ)": 3.44, "rev-vdW-DF2": 2.75, "RPBE": -0.11, "ωB97M-V": 3.79}, {"member": "I", "note": "[Zr with 2 I] → [vacancy] + ZrF₂I₂. It starts from a rebuilt surface, 0.85 eV below the prepared one in r²SCAN+rVV10, in which the Zr atom has already come out onto the surface, 6.4 Å from its site, and has 6 F as neighbours. An O and an F have also traded sites 8 Å from that atom, which gives 0.2 eV of that gain. The whole face can rebuild to a lower form. Its own record lists a doubt.", "r²SCAN+rVV10": 2.57, "HSE06-D3(BJ)": 2.54, "rev-vdW-DF2": 2.02, "RPBE": 0.61, "ωB97M-V": 2.65}, {"member": "Me₂amd", "note": "[Zr with 2 Me₂amd] → [vacancy] + ZrF₂(Me₂amd)₂. It starts from a rebuilt surface, 0.85 eV below the prepared one in r²SCAN+rVV10, in which the Zr atom has already come out onto the surface, 6.4 Å from its site, and has 6 F as neighbours. An O and an F have also traded sites 8 Å from that atom, which gives 0.2 eV of that gain. With 2 Me₂amd, 1 of the surface's own O has changed site. That state's energy includes this, on which the methods can differ much. The whole face can rebuild to a lower form. Its own record lists a doubt.", "r²SCAN+rVV10": 3.87, "HSE06-D3(BJ)": 3.92, "rev-vdW-DF2": 3.12, "RPBE": 0.4, "ωB97M-V": 4.02}, {"member": "NH₂", "note": "[Zr with 2 NH₂] → [vacancy] + ZrF₂(NH₂)₂. It starts from a rebuilt surface, 0.85 eV below the prepared one in r²SCAN+rVV10, in which the Zr atom has already come out onto the surface, 6.4 Å from its site, and has 6 F as neighbours. An O and an F have also traded sites 8 Å from that atom, which gives 0.2 eV of that gain. With 2 NH₂, 1 of the surface's own O has changed site. That state's energy includes this, on which the methods can differ much. With 2 NH₂, the Zr atom has moved 6.4 Å from its place in the rebuilt surface. The whole face can rebuild to a lower form. Its own record lists a doubt.", "r²SCAN+rVV10": 3.71, "HSE06-D3(BJ)": 3.6, "rev-vdW-DF2": 3.0, "RPBE": 0.79, "ωB97M-V": 3.81}, {"member": "NMe₂", "note": "[Zr with 2 NMe₂] → [vacancy] + ZrF₂(NMe₂)₂. It starts from a rebuilt surface, 0.85 eV below the prepared one in r²SCAN+rVV10, in which the Zr atom has already come out onto the surface, 6.4 Å from its site, and has 6 F as neighbours. An O and an F have also traded sites 8 Å from that atom, which gives 0.2 eV of that gain. With 2 NMe₂, 1 of the surface's own O has changed site. That state's energy includes this, on which the methods can differ much. With 2 NMe₂, the Zr atom has sunk back towards the slab, which undoes part of the rebuilding. The whole face can rebuild to a lower form. Its own record lists a doubt.", "r²SCAN+rVV10": 3.3, "HSE06-D3(BJ)": 3.28, "rev-vdW-DF2": 2.52, "ωB97M-V": 3.44}, {"member": "OCH₃", "note": "[Zr with 2 OCH₃] → [vacancy] + ZrF₂(OCH₃)₂. It starts from a rebuilt surface, 0.85 eV below the prepared one in r²SCAN+rVV10, in which the Zr atom has already come out onto the surface, 6.4 Å from its site, and has 6 F as neighbours. An O and an F have also traded sites 8 Å from that atom, which gives 0.2 eV of that gain. With 2 OCH₃, 1 of the surface's own O has changed site. That state's energy includes this, on which the methods can differ much. With 2 OCH₃, the Zr atom has sunk back towards the slab, which undoes part of the rebuilding. The whole face can rebuild to a lower form. Its own record lists a doubt.", "r²SCAN+rVV10": 3.63, "HSE06-D3(BJ)": 3.18, "rev-vdW-DF2": 2.52, "RPBE": -1.26, "ωB97M-V": 3.7}, {"member": "OH", "note": "[Zr with 2 OH] → [vacancy] + ZrF₂(OH)₂. It starts from a rebuilt surface, 0.85 eV below the prepared one in r²SCAN+rVV10, in which the Zr atom has already come out onto the surface, 6.4 Å from its site, and has 6 F as neighbours. An O and an F have also traded sites 8 Å from that atom, which gives 0.2 eV of that gain. With 2 OH, 1 of the surface's own O has changed site. That state's energy includes this, on which the methods can differ much. With 2 OH, the Zr atom has sunk back towards the slab, which undoes part of the rebuilding. The whole face can rebuild to a lower form. Its own record lists a doubt.", "r²SCAN+rVV10": 3.56, "HSE06-D3(BJ)": 3.16, "rev-vdW-DF2": 2.49, "RPBE": -0.63, "ωB97M-V": 3.57}, {"member": "OiPr", "note": "[Zr with 2 OiPr] → [vacancy] + ZrF₂(OiPr)₂. It starts from a rebuilt surface, 0.85 eV below the prepared one in r²SCAN+rVV10, in which the Zr atom has already come out onto the surface, 6.4 Å from its site, and has 6 F as neighbours. An O and an F have also traded sites 8 Å from that atom, which gives 0.2 eV of that gain. With 2 OiPr, 1 of the surface's own O has changed site. That state's energy includes this, on which the methods can differ much. With 2 OiPr, the Zr atom has moved 6.6 Å from its place in the rebuilt surface. The whole face can rebuild to a lower form. Its own record lists a doubt.", "r²SCAN+rVV10": 3.73, "HSE06-D3(BJ)": 3.5, "rev-vdW-DF2": 2.84, "ωB97M-V": 3.94}, {"member": "SCH₃", "note": "[Zr with 2 SCH₃] → [vacancy] + ZrF₂(SCH₃)₂. It starts from a rebuilt surface, 0.85 eV below the prepared one in r²SCAN+rVV10, in which the Zr atom has already come out onto the surface, 6.4 Å from its site, and has 6 F as neighbours. An O and an F have also traded sites 8 Å from that atom, which gives 0.2 eV of that gain. With 2 SCH₃, 1 of the surface's own O has changed site. That state's energy includes this, on which the methods can differ much. With 2 SCH₃, the Zr atom has moved 6.6 Å from its place in the rebuilt surface. The whole face can rebuild to a lower form. Its own record lists a doubt.", "r²SCAN+rVV10": 3.47, "HSE06-D3(BJ)": 3.63, "rev-vdW-DF2": 2.84, "RPBE": 0.25, "ωB97M-V": 3.64}, {"member": "acac", "note": "[Zr with 2 acac] → [vacancy] + ZrF₂(acac)₂. It starts from a rebuilt surface, 0.85 eV below the prepared one in r²SCAN+rVV10, in which the Zr atom has already come out onto the surface, 6.4 Å from its site, and has 6 F as neighbours. An O and an F have also traded sites 8 Å from that atom, which gives 0.2 eV of that gain. With 2 acac, 1 of the surface's own O has changed site. That state's energy includes this, on which the methods can differ much. The whole face can rebuild to a lower form. Its own record lists a doubt.", "r²SCAN+rVV10": 3.77, "HSE06-D3(BJ)": 3.83, "rev-vdW-DF2": 3.01, "RPBE": 0.19, "ωB97M-V": 3.9}, {"member": "acnac", "note": "[Zr with 2 acnac] → [vacancy] + ZrF₂(acnac)₂. It starts from a rebuilt surface, 0.85 eV below the prepared one in r²SCAN+rVV10, in which the Zr atom has already come out onto the surface, 6.4 Å from its site, and has 6 F as neighbours. An O and an F have also traded sites 8 Å from that atom, which gives 0.2 eV of that gain. With 2 acnac, 1 of the surface's own O has changed site. That state's energy includes this, on which the methods can differ much. The whole face can rebuild to a lower form. Its own record lists a doubt.", "r²SCAN+rVV10": 3.99, "HSE06-D3(BJ)": 4.09, "rev-vdW-DF2": 3.24, "RPBE": 0.34, "ωB97M-V": 4.17}, {"member": "dmae", "note": "[Zr with 2 dmae] → [vacancy] + ZrF₂(dmae)₂. It starts from a rebuilt surface, 0.85 eV below the prepared one in r²SCAN+rVV10, in which the Zr atom has already come out onto the surface, 6.4 Å from its site, and has 6 F as neighbours. An O and an F have also traded sites 8 Å from that atom, which gives 0.2 eV of that gain. With 2 dmae, 1 of the surface's own O has changed site. That state's energy includes this, on which the methods can differ much. With 2 dmae, the Zr atom has moved 6.6 Å from its place in the rebuilt surface. The whole face can rebuild to a lower form. Its own record lists a doubt.", "r²SCAN+rVV10": 4.01, "HSE06-D3(BJ)": 3.86, "rev-vdW-DF2": 3.13, "RPBE": -0.42, "ωB97M-V": 4.31}, {"member": "hfac", "note": "[Zr with 2 hfac] → [vacancy] + ZrF₂(hfac)₂. It starts from a rebuilt surface, 0.85 eV below the prepared one in r²SCAN+rVV10, in which the Zr atom has already come out onto the surface, 6.4 Å from its site, and has 6 F as neighbours. An O and an F have also traded sites 8 Å from that atom, which gives 0.2 eV of that gain. With 2 hfac, 1 of the surface's own O has changed site. That state's energy includes this, on which the methods can differ much. The whole face can rebuild to a lower form. Its own record lists a doubt.", "r²SCAN+rVV10": 3.38, "HSE06-D3(BJ)": 3.16, "rev-vdW-DF2": 2.48, "RPBE": -0.32, "ωB97M-V": 3.48}, {"member": "tfac", "note": "[Zr with 2 tfac] → [vacancy] + ZrF₂(tfac)₂. It starts from a rebuilt surface, 0.85 eV below the prepared one in r²SCAN+rVV10, in which the Zr atom has already come out onto the surface, 6.4 Å from its site, and has 6 F as neighbours. An O and an F have also traded sites 8 Å from that atom, which gives 0.2 eV of that gain. With 2 tfac, 1 of the surface's own O has changed site. That state's energy includes this, on which the methods can differ much. The whole face can rebuild to a lower form. Its own record lists a doubt.", "r²SCAN+rVV10": 3.62, "HSE06-D3(BJ)": 3.55, "rev-vdW-DF2": 2.79, "RPBE": -0.01, "ωB97M-V": 3.78}]}, {"quantity": "the energy of the whole removal from this site, in eV", "methods_and_checks": ["A model of a step in thermal atomic layer etching. Materials and reagents are varied systematically, so this pair needn't be a known or workable etch. Each value is the energy of its equation's right side less the left, so a large positive one is a very unfavourable step. What isn't in square brackets is a gas. Each gas is the one written molecule, though some would condense or form dimers, as those of Al and Ga do strongly. Plane-wave PAW DFT, with no zero-point terms. Learned potentials proposed the structures, r²SCAN+rVV10 converged them, and any other method is a single point on those. RPBE has no dispersion term, so can put a state that dispersion binds, as it does a large adsorbed molecule, far too high. This sort missed our check against the temperatures at which chlorosilanes and TiCl₄ begin to etch fluoride powders, which tests only an order. Over 17 cases, the energy of an atom's whole removal from one flat face in r²SCAN+rVV10 put 28 of 38 like pairs (74%) in the measured order, where the mark was 75% and chance gives 50%. Those cases rest on seven slabs, and no other ligand or sort of surface was tested. With two or more ligands on the atom, one search alone can miss a far lower form. "], "members": [{"member": "Br", "note": "[surface] + 2 HBr → [vacancy] + ZrF₂Br₂ + 2 HF. It starts from a rebuilt surface, 0.85 eV below the prepared one in r²SCAN+rVV10, in which the Zr atom has already come out onto the surface, 6.4 Å from its site, and has 6 F as neighbours. An O and an F have also traded sites 8 Å from that atom, which gives 0.2 eV of that gain. The whole face can rebuild to a lower form. Its own record lists a doubt.", "r²SCAN+rVV10": 3.01, "HSE06-D3(BJ)": 2.7, "rev-vdW-DF2": 2.55, "RPBE": 1.36, "ωB97M-V": 3.13}, {"member": "CF₃COO", "note": "[surface] + 2 CF₃COOH → [vacancy] + ZrF₂(CF₃COO)₂ + 2 HF. It starts from a rebuilt surface, 0.85 eV below the prepared one in r²SCAN+rVV10, in which the Zr atom has already come out onto the surface, 6.4 Å from its site, and has 6 F as neighbours. An O and an F have also traded sites 8 Å from that atom, which gives 0.2 eV of that gain. The whole face can rebuild to a lower form. Its own record lists a doubt.", "r²SCAN+rVV10": 3.09, "HSE06-D3(BJ)": 2.95, "rev-vdW-DF2": 2.66, "RPBE": 1.8, "ωB97M-V": 3.11}, {"member": "CH₃", "note": "[surface] + 2 CH₄ → [vacancy] + ZrF₂(CH₃)₂ + 2 HF. It starts from a rebuilt surface, 0.85 eV below the prepared one in r²SCAN+rVV10, in which the Zr atom has already come out onto the surface, 6.4 Å from its site, and has 6 F as neighbours. An O and an F have also traded sites 8 Å from that atom, which gives 0.2 eV of that gain. The whole face can rebuild to a lower form. Its own record lists a doubt.", "r²SCAN+rVV10": 7.53, "HSE06-D3(BJ)": 7.09, "rev-vdW-DF2": 6.87, "RPBE": 5.64, "ωB97M-V": 7.47}, {"member": "CH₃COO", "note": "[surface] + 2 CH₃COOH → [vacancy] + ZrF₂(CH₃COO)₂ + 2 HF. It starts from a rebuilt surface, 0.85 eV below the prepared one in r²SCAN+rVV10, in which the Zr atom has already come out onto the surface, 6.4 Å from its site, and has 6 F as neighbours. An O and an F have also traded sites 8 Å from that atom, which gives 0.2 eV of that gain. The whole face can rebuild to a lower form. Its own record lists a doubt.", "r²SCAN+rVV10": 2.83, "HSE06-D3(BJ)": 2.68, "rev-vdW-DF2": 2.41, "RPBE": 1.58, "ωB97M-V": 2.84}, {"member": "Cl", "note": "[surface] + 2 HCl → [vacancy] + ZrF₂Cl₂ + 2 HF. It starts from a rebuilt surface, 0.85 eV below the prepared one in r²SCAN+rVV10, in which the Zr atom has already come out onto the surface, 6.4 Å from its site, and has 6 F as neighbours. An O and an F have also traded sites 8 Å from that atom, which gives 0.2 eV of that gain. The whole face can rebuild to a lower form. Its own record lists a doubt.", "r²SCAN+rVV10": 3.05, "HSE06-D3(BJ)": 2.76, "rev-vdW-DF2": 2.55, "RPBE": 1.37, "ωB97M-V": 3.14}, {"member": "C₂H₅", "note": "[surface] + 2 C₂H₆ → [vacancy] + ZrF₂(C₂H₅)₂ + 2 HF. It starts from a rebuilt surface, 0.85 eV below the prepared one in r²SCAN+rVV10, in which the Zr atom has already come out onto the surface, 6.4 Å from its site, and has 6 F as neighbours. An O and an F have also traded sites 8 Å from that atom, which gives 0.2 eV of that gain. The whole face can rebuild to a lower form. Its own record lists a doubt.", "r²SCAN+rVV10": 7.63, "HSE06-D3(BJ)": 7.25, "rev-vdW-DF2": 6.99, "RPBE": 5.98, "ωB97M-V": 7.63}, {"member": "H", "note": "[surface] + 2 H₂ → [vacancy] + ZrH₂F₂ + 2 HF. It starts from a rebuilt surface, 0.85 eV below the prepared one in r²SCAN+rVV10, in which the Zr atom has already come out onto the surface, 6.4 Å from its site, and has 6 F as neighbours. An O and an F have also traded sites 8 Å from that atom, which gives 0.2 eV of that gain. The whole face can rebuild to a lower form. Its own record lists a doubt.", "r²SCAN+rVV10": 7.29, "HSE06-D3(BJ)": 6.72, "rev-vdW-DF2": 6.65, "RPBE": 5.24, "ωB97M-V": 7.07}, {"member": "HCOO", "note": "[surface] + 2 HCOOH → [vacancy] + ZrF₂(HCOO)₂ + 2 HF. It starts from a rebuilt surface, 0.85 eV below the prepared one in r²SCAN+rVV10, in which the Zr atom has already come out onto the surface, 6.4 Å from its site, and has 6 F as neighbours. An O and an F have also traded sites 8 Å from that atom, which gives 0.2 eV of that gain. The whole face can rebuild to a lower form. Its own record lists a doubt.", "r²SCAN+rVV10": 3.04, "HSE06-D3(BJ)": 2.9, "rev-vdW-DF2": 2.62, "RPBE": 1.77, "ωB97M-V": 3.04}, {"member": "I", "note": "[surface] + 2 HI → [vacancy] + ZrF₂I₂ + 2 HF. It starts from a rebuilt surface, 0.85 eV below the prepared one in r²SCAN+rVV10, in which the Zr atom has already come out onto the surface, 6.4 Å from its site, and has 6 F as neighbours. An O and an F have also traded sites 8 Å from that atom, which gives 0.2 eV of that gain. The whole face can rebuild to a lower form. Its own record lists a doubt.", "r²SCAN+rVV10": 3.26, "HSE06-D3(BJ)": 2.91, "rev-vdW-DF2": 2.81, "RPBE": 1.61, "ωB97M-V": 3.42}, {"member": "Me₂amd", "note": "[surface] + 2 H(Me₂amd) → [vacancy] + ZrF₂(Me₂amd)₂ + 2 HF. It starts from a rebuilt surface, 0.85 eV below the prepared one in r²SCAN+rVV10, in which the Zr atom has already come out onto the surface, 6.4 Å from its site, and has 6 F as neighbours. An O and an F have also traded sites 8 Å from that atom, which gives 0.2 eV of that gain. The whole face can rebuild to a lower form. Its own record lists a doubt.", "r²SCAN+rVV10": 3.49, "HSE06-D3(BJ)": 3.17, "rev-vdW-DF2": 2.98, "RPBE": 2.3, "ωB97M-V": 3.44}, {"member": "NH₂", "note": "[surface] + 2 NH₃ → [vacancy] + ZrF₂(NH₂)₂ + 2 HF. It starts from a rebuilt surface, 0.85 eV below the prepared one in r²SCAN+rVV10, in which the Zr atom has already come out onto the surface, 6.4 Å from its site, and has 6 F as neighbours. An O and an F have also traded sites 8 Å from that atom, which gives 0.2 eV of that gain. The whole face can rebuild to a lower form. Its own record lists a doubt.", "r²SCAN+rVV10": 5.21, "HSE06-D3(BJ)": 4.85, "rev-vdW-DF2": 4.56, "RPBE": 3.43, "ωB97M-V": 5.17}, {"member": "NMe₂", "note": "[surface] + 2 HNMe₂ → [vacancy] + ZrF₂(NMe₂)₂ + 2 HF. It starts from a rebuilt surface, 0.85 eV below the prepared one in r²SCAN+rVV10, in which the Zr atom has already come out onto the surface, 6.4 Å from its site, and has 6 F as neighbours. An O and an F have also traded sites 8 Å from that atom, which gives 0.2 eV of that gain. The whole face can rebuild to a lower form. Its own record lists a doubt.", "r²SCAN+rVV10": 4.97, "HSE06-D3(BJ)": 4.65, "rev-vdW-DF2": 4.32, "RPBE": 3.37, "ωB97M-V": 5.05}, {"member": "OCH₃", "note": "[surface] + 2 CH₃OH → [vacancy] + ZrF₂(OCH₃)₂ + 2 HF. It starts from a rebuilt surface, 0.85 eV below the prepared one in r²SCAN+rVV10, in which the Zr atom has already come out onto the surface, 6.4 Å from its site, and has 6 F as neighbours. An O and an F have also traded sites 8 Å from that atom, which gives 0.2 eV of that gain. The whole face can rebuild to a lower form. Its own record lists a doubt.", "r²SCAN+rVV10": 3.49, "HSE06-D3(BJ)": 3.19, "rev-vdW-DF2": 2.86, "RPBE": 1.81, "ωB97M-V": 3.49}, {"member": "OH", "note": "[surface] + 2 H₂O → [vacancy] + ZrF₂(OH)₂ + 2 HF. It starts from a rebuilt surface, 0.85 eV below the prepared one in r²SCAN+rVV10, in which the Zr atom has already come out onto the surface, 6.4 Å from its site, and has 6 F as neighbours. An O and an F have also traded sites 8 Å from that atom, which gives 0.2 eV of that gain. The whole face can rebuild to a lower form. Its own record lists a doubt.", "r²SCAN+rVV10": 3.75, "HSE06-D3(BJ)": 3.47, "rev-vdW-DF2": 3.15, "RPBE": 2.05, "ωB97M-V": 3.71}, {"member": "OiPr", "note": "[surface] + 2 iPrOH → [vacancy] + ZrF₂(OiPr)₂ + 2 HF. It starts from a rebuilt surface, 0.85 eV below the prepared one in r²SCAN+rVV10, in which the Zr atom has already come out onto the surface, 6.4 Å from its site, and has 6 F as neighbours. An O and an F have also traded sites 8 Å from that atom, which gives 0.2 eV of that gain. The whole face can rebuild to a lower form. Its own record lists a doubt.", "r²SCAN+rVV10": 3.44, "HSE06-D3(BJ)": 3.11, "rev-vdW-DF2": 2.81, "RPBE": 1.83, "ωB97M-V": 3.42}, {"member": "SCH₃", "note": "[surface] + 2 CH₃SH → [vacancy] + ZrF₂(SCH₃)₂ + 2 HF. It starts from a rebuilt surface, 0.85 eV below the prepared one in r²SCAN+rVV10, in which the Zr atom has already come out onto the surface, 6.4 Å from its site, and has 6 F as neighbours. An O and an F have also traded sites 8 Å from that atom, which gives 0.2 eV of that gain. The whole face can rebuild to a lower form. Its own record lists a doubt.", "r²SCAN+rVV10": 4.5, "HSE06-D3(BJ)": 4.17, "rev-vdW-DF2": 3.96, "RPBE": 2.92, "ωB97M-V": 4.66}, {"member": "acac", "note": "[surface] + 2 Hacac → [vacancy] + ZrF₂(acac)₂ + 2 HF. It starts from a rebuilt surface, 0.85 eV below the prepared one in r²SCAN+rVV10, in which the Zr atom has already come out onto the surface, 6.4 Å from its site, and has 6 F as neighbours. An O and an F have also traded sites 8 Å from that atom, which gives 0.2 eV of that gain. The whole face can rebuild to a lower form. Its own record lists a doubt.", "r²SCAN+rVV10": 2.22, "HSE06-D3(BJ)": 2.04, "rev-vdW-DF2": 1.86, "RPBE": 1.2, "ωB97M-V": 2.1}, {"member": "acnac", "note": "[surface] + 2 Hacnac → [vacancy] + ZrF₂(acnac)₂ + 2 HF. It starts from a rebuilt surface, 0.85 eV below the prepared one in r²SCAN+rVV10, in which the Zr atom has already come out onto the surface, 6.4 Å from its site, and has 6 F as neighbours. An O and an F have also traded sites 8 Å from that atom, which gives 0.2 eV of that gain. The whole face can rebuild to a lower form. Its own record lists a doubt.", "r²SCAN+rVV10": 2.58, "HSE06-D3(BJ)": 2.36, "rev-vdW-DF2": 2.2, "RPBE": 1.52, "ωB97M-V": 2.51}, {"member": "dmae", "note": "[surface] + 2 Hdmae → [vacancy] + ZrF₂(dmae)₂ + 2 HF. It starts from a rebuilt surface, 0.85 eV below the prepared one in r²SCAN+rVV10, in which the Zr atom has already come out onto the surface, 6.4 Å from its site, and has 6 F as neighbours. An O and an F have also traded sites 8 Å from that atom, which gives 0.2 eV of that gain. The whole face can rebuild to a lower form. Its own record lists a doubt.", "r²SCAN+rVV10": 2.36, "HSE06-D3(BJ)": 2.26, "rev-vdW-DF2": 1.96, "RPBE": 1.64, "ωB97M-V": 2.35}, {"member": "hfac", "note": "[surface] + 2 Hhfac → [vacancy] + ZrF₂(hfac)₂ + 2 HF. It starts from a rebuilt surface, 0.85 eV below the prepared one in r²SCAN+rVV10, in which the Zr atom has already come out onto the surface, 6.4 Å from its site, and has 6 F as neighbours. An O and an F have also traded sites 8 Å from that atom, which gives 0.2 eV of that gain. The whole face can rebuild to a lower form. Its own record lists a doubt.", "r²SCAN+rVV10": 2.24, "HSE06-D3(BJ)": 2.12, "rev-vdW-DF2": 1.89, "RPBE": 1.31, "ωB97M-V": 2.19}, {"member": "tfac", "note": "[surface] + 2 Htfac → [vacancy] + ZrF₂(tfac)₂ + 2 HF. It starts from a rebuilt surface, 0.85 eV below the prepared one in r²SCAN+rVV10, in which the Zr atom has already come out onto the surface, 6.4 Å from its site, and has 6 F as neighbours. An O and an F have also traded sites 8 Å from that atom, which gives 0.2 eV of that gain. The whole face can rebuild to a lower form. Its own record lists a doubt.", "r²SCAN+rVV10": 2.24, "HSE06-D3(BJ)": 2.1, "rev-vdW-DF2": 1.89, "RPBE": 1.33, "ωB97M-V": 2.13}], "agreement": {"margin": 0.03, "all methods but RPBE": {"on_each_member's_sign": {"agree": 21, "disagree": 0}, "on_each_pair's_order": {"agree": 195, "disagree": 4, "too_close_to_tell": 11}}, "all methods": {"on_each_member's_sign": {"agree": 21, "disagree": 0}, "on_each_pair's_order": {"agree": 180, "disagree": 14, "too_close_to_tell": 16}}, "HSE06-D3(BJ) against r²SCAN+rVV10": {"on_each_member's_sign": {"agree": 21, "disagree": 0}, "on_each_pair's_order": {"agree": 201, "disagree": 1, "too_close_to_tell": 8}, "mean_difference": -0.275, "mean_absolute_difference_as_percent_of_the_mean_size": 7.1, "mean_absolute_difference_in_changes_between_members_as_percent_of_their_mean_size": 7.5}, "rev-vdW-DF2 against r²SCAN+rVV10": {"on_each_member's_sign": {"agree": 21, "disagree": 0}, "on_each_pair's_order": {"agree": 202, "disagree": 0, "too_close_to_tell": 8}, "mean_difference": -0.508, "mean_absolute_difference_as_percent_of_the_mean_size": 13.1, "mean_absolute_difference_in_changes_between_members_as_percent_of_their_mean_size": 7.4}, "ωB97M-V against r²SCAN+rVV10": {"on_each_member's_sign": {"agree": 21, "disagree": 0}, "on_each_pair's_order": {"agree": 198, "disagree": 0, "too_close_to_tell": 12}, "mean_difference": -0.00714, "mean_absolute_difference_as_percent_of_the_mean_size": 1.8, "mean_absolute_difference_in_changes_between_members_as_percent_of_their_mean_size": 5.7}, "RPBE against r²SCAN+rVV10": {"on_each_member's_sign": {"agree": 21, "disagree": 0}, "on_each_pair's_order": {"agree": 185, "disagree": 11, "too_close_to_tell": 14}, "mean_difference": -1.44, "mean_absolute_difference_as_percent_of_the_mean_size": 37.1, "mean_absolute_difference_in_changes_between_members_as_percent_of_their_mean_size": 22.8}}}]}